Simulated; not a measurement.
{"formula": "ScHf2P", "space_group": "Cmcm", "property": "magnetic ground state among collinear orders", "method": {"name": "r²SCAN", "program": "dft", "known_error": "On metals with no moment on V to Ni or in an f shell in our tests, it told rightly whether a magnet has a net moment or is an antiferromagnet in 4 of 7, gave moments to 7 of 18 that have no magnetic order, and made weak magnets' moments several times too large. Its competing phases and elements may have used any of our builds. Put on one zero, their energies agreed within 0.13 meV per atom in nine of ten, but about one magnetic run in fifty ended in another state."}, "notes": ["The moments are spins alone, and a site's is that within a sphere whose radius is about 0.4 of its atom's shortest bond.", "The values with spin–orbit coupling rest on a further run, with no atom moved and the spins started along c. All the others leave it out.", "The polarisation is averaged over about 0.1 eV."], "caution": "Some of these results are doubtful; see the notes after them.", "structure": {"cell": {"a": 3.543, "b": 10.626, "c": 8.309}, "sites": [["Sc", "4c", 0, 0.066, 0.25], ["Hf", "8f", 0, 0.3605, 0.047], ["P", "4c", 0, 0.7649, 0.25]], "relaxed_in": "r²SCAN", "starting_structure": "a calculated one from the Alexandria database"}, "values": {"magnetic_order": "ferromagnetic", "kind_of_order_is_decided_in_this_method": false, "net_moment_μB_per_formula_unit": 0.78, "magnetisation_T": 0.12, "site_moments_μB": {"Sc": 0.18, "Hf": 0.09}, "spin_polarisation_at_fermi_level_percent": 9, "with_spin_orbit": {"sizes_of_spin_moments_μB": {"Sc": 0.18}, "net_spin_moment_μB_per_formula_unit": 0.76}, "without_it_on_the_same_k_points": {"sizes_of_spin_moments_μB": {"Sc": 0.18}, "net_spin_moment_μB_per_formula_unit": 0.77}, "list_of_orders": [{"order": "parallel spins", "energy_meV_per_magnetic_atom": 0}, {"order": "spins opposed in all of the Sc–Sc pairs at 4.38 Å and none at 5.60 Å", "energy_meV_per_magnetic_atom": 0.4}, {"order": "spins opposed in half of the Sc–Sc pairs at 4.38 Å and none at 5.60 Å", "energy_meV_per_magnetic_atom": 0.5}, {"order": "spins opposed in half of the Sc–Sc pairs at 4.38 Å and all at 5.60 Å", "energy_meV_per_magnetic_atom": 0.9}]}, "ground_state": {"method": "r²SCAN", "program": "dft", "energy_above_hull_meV_per_atom": 51}, "notes_on_the_results": {"notes": ["By their coarse meshes of k-points, the list's energies can be several meV off.", "The magnetic order is undecided, since the lowest states are too close to rank with confidence. One of them has opposed spins and no net moment, and the values are for another. DFT often gives a metal weak moments that the real one lacks, so this one's may not be real.", "No state is clearly lower than this one, of those found from 11 collinear starts. The list's distances and energies, per Sc or Hf atom, are from rougher runs with fewer k-points, on the structure relaxed from parallel spins. With the full k-points, and relaxed only where that promised a gain, the best other state lies within 0.1 meV per Sc or Hf atom of it. The list leaves out further states, from +2.5 up. One rougher run, whose opposed spins are slight within the atomic spheres, ended 2.6 meV per Sc or Hf atom above parallel spins, and isn't counted among the other states."]}}